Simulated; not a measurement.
{"formula": "Hf2ZrIr2CuAl3", "space_group": "Amm2", "property": "relaxed structure and formation energy", "method": {"name": "r²SCAN", "program": "dft", "known_error": "On alloys and other crystals with few anions or none in our tests, it missed measured formation enthalpies by 0.05 eV per atom and volumes by 1.5% on average. Its competing phases and elements may have used any of our builds. Put on one zero, their energies agreed within 0.13 meV per atom in nine of ten, but about one magnetic run in fifty ended in another state."}, "notes": ["A learned potential took the relaxation's first steps, and DFT finished it. No distortion of lower symmetry was looked for, except any that an order of spins or orbitals brings, so the crystal may be unstable against one.", "The values with spin–orbit coupling rest on a further run, with no atom moved. All the others leave it out.", "The hull is built from a list of measured and predicted phases of these elements, in the same method. Most of those were relaxed by a learned potential and then loosely by DFT, which in a few left the potential's cell as it was.", "In our tests the cohesive energies of 22 transition metals missed by 0.4 eV per atom on average, and a compound carries its elements' errors in proportion.", "The states at the Fermi level are averaged over about 0.1 eV.", "A label such as Al1 counts that element's sites, in the structure's order.", "Our list of phases has no other structure of this formula, so none was compared."], "values": {"formation_energy_eV_per_atom": -0.82, "energy_above_hull_meV_per_atom": 25, "cohesive_energy_eV_per_atom": 6.08, "band_gap_eV": 0.0, "states_at_fermi_level_per_eV_per_atom": 0.26, "unenhanced_sommerfeld_coefficient_mJ_per_K2_per_mol_of_atoms": 0.61, "density_g_per_cm3": 10.71, "volume_Å3_per_atom": 16.83, "magnetic_order": "none", "formation_energy_with_spin_orbit_eV_per_atom": -0.823, "band_gap_with_spin_orbit_eV": 0.0, "states_at_fermi_level_with_spin_orbit_per_eV_per_atom": 0.24, "dimensions_of_bonding": 3, "is_polar": true, "nearest_neighbours_Å": {"Cu–Al": 2.49, "Ir–Al": 2.69, "Hf–Ir": 2.76, "Zr–Ir": 2.79}, "neighbours": {"Hf": "4 Ir at 2.76 Å, 1 Cu at 2.88 Å, 6 Al (2 at 2.99, 2 at 3.04 and 2 at 3.05 Å) and 2 Hf at 3.40 Å", "Zr": "4 Ir at 2.79 Å, 1 Cu at 2.89 Å, 6 Al (2 at 2.98 and 4 at 3.05 Å) and 2 Zr at 3.40 Å", "Ir": "3 Al (1 at 2.69, 1 at 2.72 and 1 at 2.73 Å), 4 Hf at 2.76 Å and 2 Zr at 2.79 Å", "Cu": "6 Al (2 at 2.49 and 4 at 2.50 Å), 2 Hf at 2.88 Å and 1 Zr at 2.89 Å", "Al1": "2 Cu at 2.49 Å, 2 Ir at 2.73 Å, 2 Zr at 2.98 Å and 4 Hf at 3.05 Å", "Al2": "2 Cu at 2.50 Å, 2 Ir at 2.69 and 2.72 Å, 4 Hf (2 at 2.99 and 2 at 3.04 Å) and 2 Zr at 3.05 Å"}, "shortest_distances_of_other_pairs_Å": {"Al–Al": 3.17, "Ir–Ir": 3.4, "Cu–Cu": 3.4, "Hf–Zr": 3.79}, "lowest_mixture_of_other_formulas": [{"formula": "Zr6Ir5Al7", "space_group": "P6_3/mcm", "share_of_atoms": 0.333, "formation_energy_eV_per_atom": -1.01, "structure_is_by_analogy": true}, {"formula": "Hf3IrCu2Al3", "space_group": "P-62m", "share_of_atoms": 0.321, "formation_energy_eV_per_atom": -0.643, "structure_is_from": "OQMD"}, {"formula": "HfIrAl", "space_group": "Pnma", "share_of_atoms": 0.251, "formation_energy_eV_per_atom": -1.016, "structure_is_from": "OQMD"}, {"formula": "Hf6Cu16Al7", "space_group": "Fm-3m", "share_of_atoms": 0.054, "formation_energy_eV_per_atom": -0.364, "structure_is_by_analogy": true}, {"formula": "Hf2IrCu", "space_group": "P2_1/m", "share_of_atoms": 0.041, "formation_energy_eV_per_atom": -0.662, "structure_is_by_analogy": true}], "energy_above_that_mixture_meV_per_atom": 25}, "structure": {"cell": {"a": 3.397, "b": 12.447, "c": 7.163}, "sites": [["Hf", "4d", 0, 0.2009, 0], ["Zr", "2a", 0, 0, 0.3969], ["Ir", "4e", 0.5, 0.168, 0.2985], ["Cu", "2a", 0, 0, 0.8], ["Al", "2b", 0.5, 0, 0.0545], ["Al", "4e", 0.5, 0.128, 0.6722]], "relaxed_in": "r²SCAN", "before_relaxation": {"source": "a calculated one from the Open Quantum Materials Database", "space_group": "Amm2", "cell": {"a": 3.426, "b": 12.471, "c": 7.173}, "sites": [["Hf", "4d", 0, 0.2016, 0], ["Zr", "2a", 0, 0, 0.3963], ["Ir", "4e", 0.5, 0.1688, 0.2974], ["Cu", "2a", 0, 0, 0.8005], ["Al", "2b", 0.5, 0, 0.056], ["Al", "4e", 0.5, 0.128, 0.671]]}}, "notes_on_the_results": {"notes": ["The formation energy is relative to hcp Hf, ω-Zr (lower in r²SCAN than its usual form), fcc Ir, fcc Cu and fcc Al.", "No lower state came from starting with parallel or opposed spins.", "Its electrons could fill whole bands, but these overlap the next by at least 1.46 eV."]}, "run_times": {"relaxation_and_ground_state": ["The learned potential PET-MAD, first guess at the structure, which DFT may not use (9 atoms): 19 s on 4 vCPUs (AMD EPYC).", "r²SCAN single point, 9 runs (9 atoms): from 12 s (224 k-points, light settings) to 57 s (72 k-points, spin-polarised) on 4 vCPUs (AMD EPYC), summing to 3.8 min.", "r²SCAN single point, 4 runs (18 atoms, spin-polarised, light settings): from 15 s (128 k-points) to 28 s (112 k-points) on 16 vCPUs (AMD EPYC), summing to 85 s.", "r²SCAN relaxation, 2 runs (9 atoms): 17 s (600 k-points, 5 steps) and 18 s (240 k-points, 7 steps) on 16 vCPUs (AMD EPYC).", "r²SCAN single point with band energies (9 atoms, 288 k-points, bands at 228 k-points): 17 s on 16 vCPUs (AMD EPYC).", "r²SCAN single point with density of states (9 atoms, 144 k-points, 1,152-point k-mesh for the density of states): 14 s on 16 vCPUs (AMD EPYC).", "r²SCAN+SOC single point with density of states (9 atoms, 144 k-points, 1,152-point k-mesh for the density of states): 37 s on 16 vCPUs (AMD EPYC).", "Together these used 67 vCPU-minutes."]}}